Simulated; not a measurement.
{"formula": "TiTa3Mn2", "space_group": "P4/mmm", "property": "optical response and colour of a metal", "method": {"name": "r²SCAN", "program": "dft", "known_error": "In our tests on 21 metals, its reflectance near 633 nm missed the measured one by 4 percentage points in the median, but by 19 to 28 in copper, TiN and AuAl₂, and in an earlier test by 38 in VN."}, "notes": ["The spectrum is that of independent particles, without local fields or spin–orbit coupling. The free electrons' damping isn't calculated, but taken as 0.1 eV. The transitions between bands are smeared by 0.1 eV, and their lifetimes, which would smooth peaks and dips, are left out.", "A reflectance is a flat surface's at normal incidence, and the colour is that of its mirror reflection in daylight. They and ε are means over polarisations. The film is free-standing and has that mean ε, and the sunlight is AM1.5G. The sphere is far smaller than the wavelength, and a value for a range is a mean over photon energy.", "The lowest plasmon is taken as the first energy at which ε₁ rises through zero with an ε₂ under 2, or under 5 if that zero is sharp. The strongest peak of energy loss can lie far higher. Over 8 eV ε₁ often grazes zero, so the plasmon can be many eV wide, and another zero could have counted. Its energy hasn't been tested against measurement."], "structure": {"cell": {"a": 3.061, "c": 9.726}, "sites": [["Ti", "1a", 0, 0, 0], ["Ta", "1d", 0.5, 0.5, 0.5], ["Ta", "2h", 0.5, 0.5, 0.1894], ["Mn", "2g", 0, 0, 0.3436]], "relaxed_in": "r²SCAN", "starting_structure": "a calculated one from the Alexandria database"}, "values": {"unscreened_plasma_energy_of_free_electrons_eV": 4.74, "least_unscreened_plasma_energy_over_polarisations_eV": 3.32, "polarisation_of_plasmon_and_onset": "across c", "lowest_plasmon_eV": 20.75, "interband_onset_eV": null, "reflectance_percent": {"450 nm": 55, "550 nm": 57, "633 nm": 59, "650 nm": 59}, "permittivity_at_633_nm": {"ε1": 3.5, "ε2": 31}, "interband_ε2": {"0.5 eV": 40, "0.75 eV": 30, "1 eV": 25, "1.25 eV": 27, "1.5 eV": 36, "2 eV": 29, "3 eV": 22, "5 eV": 13}, "colour_CIELAB": {"L*": 80, "a*": 0, "b*": 2, "C*": 2}, "sunlight_absorbed_by_an_opaque_piece_percent": 41, "daylight_through_a_10_nm_film_percent": 15, "width_of_hyperbolic_range_eV": 0.0, "absorption_of_a_small_sphere_in_water_um2_per_um3": {"400 to 700 nm": 9.7, "700 to 1350 nm": 3.5}, "mean_interband_ε2_from_800_to_2500_nm": 30}, "ground_state": {"method": "r²SCAN", "program": "dft", "energy_above_hull_meV_per_atom": 39, "magnetic_order": "none"}, "notes_on_the_results": {"notes": ["The free electrons' plasma energy is 4.74 eV (5.3 across c and 3.3 along c). The plasmon is given for light polarised across c, where the crystal conducts best. That polarisation's ε₁ first rises through zero at 0.94 eV, but with an ε₂ of 22 that is too damped to count as a plasmon. The lowest zero that is sharp, or has little loss, is the plasmon at 20.75 eV.", "Up to 8 eV, the mean ε₂ of the transitions between bands has a local peak of 40 at 1.6 eV. For light polarised across c, the ε₂ of the transitions between bands is already over 1 at 0.3 eV, the lowest energy that is looked at, so no onset is given. A clear window, in which it stays under 1 just above the plasmon, is looked for only where the plasmon lies under 5 eV.", "At 633 nm, depending on the polarisation, it reflects 59% across c and 57% along c, a contrast of 2 points.", "The absorption of a small sphere of it in water has no strong, clear peak between 0.5 and 5 eV, but rises to 40 μm² per μm³ by 5 eV. The sphere's plasmon needs ε₁ near −3.5 and a small ε₂.", "From 0.36 eV to 0.94 eV, ε₁ is negative for one polarisation and positive for another, and that is the widest of several such stretches. But to count as hyperbolic it has to be larger in size than ε₂ in both, and no such range is 0.05 eV wide. Within that stretch it comes nearest at 0.76 eV, where ε is −17 + 26i across c and 11 + 52i along c."]}, "run_times": {"this_property": ["r²SCAN single point with independent-particle optics (6 atoms, 588 k-points, 147-point k-mesh for the optics, 101 bands, k·p interpolation between the k-points): 51 s on 4 vCPUs (AMD EPYC)."]}}